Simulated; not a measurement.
{"formula": "HgIn2S4", "space_group": "Fd-3m", "property": "the band gap as a Kohn–Sham gap plus an explicit derivative discontinuity", "method": {"name": "the GLLB-SC potential, starting from the crystal as relaxed in r²SCAN", "program": "GPAW 26.7.0", "run_in": "GLLB-SC", "in_general": "Kuisma and colleagues' potential (2010) models exact exchange, and jumps when an electron is added. It runs self-consistently on the ground state's structure, in any antiferromagnetic order, without spin–orbit coupling. Against measured gaps (Tran and Blaha's list, 2017), at measured cells, ours err by 0.35 eV without bias for 29 common s–p semiconductors. They average 0.8 eV too high for 19 wide-gap insulators, and 0.9 too low for four copper(I) compounds. GPAW gives the levels and the discontinuity, and our own scripts find the band edges. Any check in JDFTx uses pseudopotentials from an atomic solver of our own, since it can't read GPAW's files."}, "structure": {"origin_choice": 2, "cell": {"a": 10.943}, "sites": [["Hg", "8a", 0.125, 0.125, 0.125], ["In", "16d", 0.5, 0.5, 0.5], ["S", "32e", 0.2601, 0.2601, 0.2601]], "relaxed_in": "r²SCAN", "starting_structure": "a measured one from the Crystallography Open Database"}, "values": {"band_gap_in_GLLB-SC_in_eV": 1.25, "excess_of_the_least_direct_gap_over_the_band_gap_in_GLLB-SC_in_eV": 0.23}, "notes_on_the_results": {"notes": ["Band gap in GLLB-SC, by GPAW, on the structure that r²SCAN gave: 1.25 eV, indirect, from a point near k = (0.56, 0.56, 0) to Γ. The least direct gap is 1.48 eV, at Γ. Here k is in the reciprocal axes of the conventional cell.", "The Kohn–Sham levels lie 0.86 eV apart, and the derivative discontinuity raises the empty ones by 0.39 eV.", "We made the PAW file for Hg afresh with GPAW's generator, in GLLB-SC, on a finer radial grid than the supplied one's and with a smaller sphere and a weaker filter on the projectors. In GLLB-SC it's untested against an all-electron program.", "Band gap in r²SCAN itself, by our DFT code in the ground state: 0.93 eV, indirect, from a point near k = (0.56, 0.56, 0) to Γ."]}, "run_times": {"this_calculation": ["GPAW, GLLB-SC ground state and band-edge search, with the making of its PAW files (14 atoms, 4×4×4 k-mesh): 5.9 min on 16 vCPUs (AMD EPYC)."]}}